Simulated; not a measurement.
{"formula": "GdPd2Al3", "space_group": "P6/mmm", "property": "altermagnetism and spin splitting", "method": {"name": "r²SCAN", "program": "dft", "known_error": "Its classing of a given order agreed with a second analysis for all 137 antiferromagnets in our tests, so it is as sure as the calculated order and structure."}, "notes": ["These values belong to the calculated collinear order, which may well not be the real one, and another order would have others.", "The remaining notes are on the crystal's structure and ground state.", "r²SCAN can choose the wrong magnetic order in a metal."], "caution": "The crystal's structure or ground state is in some doubt; see the notes after the results.", "values": {"is_altermagnet": false, "largest_spin_moment_within_a_sphere_μB": 7.11}, "structure": {"cell": {"a": 5.386, "c": 4.212}, "sites": [["Gd", "1a", 0, 0, 0], ["Pd", "2c", "1/3", "2/3", 0], ["Al", "3g", 0.5, 0, 0.5]], "relaxed_in": "r²SCAN", "starting_structure": "a measured one from the Crystallography Open Database"}, "ground_state": {"method": "r²SCAN", "program": "dft", "energy_above_hull_meV_per_atom": 0, "magnetic_order": "antiferromagnetic", "kind_of_order_is_decided_in_this_method": false}, "notes_on_the_results": {"notes": ["In the calculated order, spins are opposed in all of the Gd–Gd pairs at 4.21 Å and in 2/3 at 5.39 Å. The real crystal's pattern can be another.", "It isn't an altermagnet, since a translation takes one spin's atoms to the other's, which makes the two spins' bands the same at every k-point. None of the orders that were searched is one.", "The remaining notes are on the crystal's structure and ground state.", "The magnetic order is undecided, since the lowest states are too close to rank with confidence."]}}